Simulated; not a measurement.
{"formula": "Mg4TiRh5", "space_group": "P4/mmm", "property": "relaxed structure and formation energy", "method": {"name": "r²SCAN", "program": "dft", "known_error": "On alloys and other crystals with few anions or none in our tests, it missed measured formation enthalpies by 0.05 eV per atom and volumes by 1.5% on average. Its competing phases and elements may have used any of our builds. Put on one zero, their energies agreed within 0.13 meV per atom in nine of ten, but about one magnetic run in fifty ended in another state."}, "notes": ["A learned potential took the relaxation's first steps, and DFT finished it. No distortion of lower symmetry was looked for, except any that an order of spins or orbitals brings, so the crystal may be unstable against one.", "The hull is built from a list of measured and predicted phases of these elements, in the same method. Most of those were relaxed by a learned potential and then loosely by DFT, which in a few left the potential's cell as it was.", "In our tests the cohesive energies of 22 transition metals missed by 0.4 eV per atom on average, and a compound carries its elements' errors in proportion.", "The states at the Fermi level are averaged over about 0.1 eV.", "A label such as Mg1 counts that element's sites, in the structure's order.", "The formation energy is relative to hcp Mg, ω-Ti (lower in r²SCAN than its usual form) and fcc Rh.", "Our list of phases has no other structure of this formula, so none was compared."], "structure": {"cell": {"a": 3.088, "c": 15.438}, "sites": [["Mg", "2g", 0, 0, 0.2029], ["Mg", "2g", 0, 0, 0.4002], ["Ti", "1a", 0, 0, 0], ["Rh", "1d", 0.5, 0.5, 0.5], ["Rh", "2h", 0.5, 0.5, 0.0943], ["Rh", "2h", 0.5, 0.5, 0.2991]], "relaxed_in": "r²SCAN", "before_relaxation": {"source": "a calculated one from the Open Quantum Materials Database", "space_group": "P4/mmm", "cell": {"a": 3.106, "c": 15.533}, "sites": [["Mg", "2g", 0, 0, 0.2028], ["Mg", "2g", 0, 0, 0.3997], ["Ti", "1a", 0, 0, 0], ["Rh", "1d", 0.5, 0.5, 0.5], ["Rh", "2h", 0.5, 0.5, 0.0941], ["Rh", "2h", 0.5, 0.5, 0.2987]]}}, "values": {"formation_energy_eV_per_atom": -0.626, "energy_above_hull_meV_per_atom": 24, "cohesive_energy_eV_per_atom": 4.5, "band_gap_eV": 0.0, "states_at_fermi_level_per_eV_per_atom": 0.4, "unenhanced_sommerfeld_coefficient_mJ_per_K2_per_mol_of_atoms": 0.94, "density_g_per_cm3": 7.44, "volume_Å3_per_atom": 14.72, "magnetic_order": "none", "dimensions_of_bonding": 3, "is_polar": false, "nearest_neighbours_Å": {"Ti–Rh": 2.62, "Mg–Rh": 2.64}, "neighbours": {"Mg1": "8 Rh (4 at 2.64 and 4 at 2.75 Å), 5 Mg (1 at 3.05 and 4 at 3.09 Å) and 1 Ti at 3.13 Å", "Mg2": "8 Rh (4 at 2.67 and 4 at 2.68 Å) and 6 Mg (1 at 3.05, 1 at 3.08 and 4 at 3.09 Å)", "Ti": "8 Rh at 2.62 Å, 4 Ti at 3.09 Å and 2 Mg at 3.13 Å", "Rh1": "8 Mg at 2.67 Å and 6 Rh (4 at 3.09 and 2 at 3.10 Å)", "Rh2": "4 Ti at 2.62 Å, 4 Mg at 2.75 Å and 6 Rh (1 at 2.91, 4 at 3.09 and 1 at 3.16 Å)", "Rh3": "8 Mg (4 at 2.64 and 4 at 2.68 Å) and 6 Rh (4 at 3.09, 1 at 3.10 and 1 at 3.16 Å)"}, "lowest_mixture_of_other_formulas": [{"formula": "Mg5TiRh6", "space_group": "Cmmm", "share_of_atoms": 0.6, "formation_energy_eV_per_atom": -0.624, "structure_is_from": "Alexandria"}, {"formula": "Mg3TiRh4", "space_group": "P4/mmm", "share_of_atoms": 0.4, "formation_energy_eV_per_atom": -0.688, "structure_is_from": "OQMD"}], "energy_above_that_mixture_meV_per_atom": 24}, "notes_on_the_results": {"notes": ["The relaxed crystal is itself among the listed phases, one from OQMD.", "No lower state came from starting with parallel spins."]}, "run_times": {"relaxation_and_ground_state": ["The learned potential PET-MAD, first guess at the structure, which DFT may not use (10 atoms): 16 s on 4 vCPUs (AMD EPYC).", "r²SCAN single point, 5 runs (10 atoms): from 9 s (256 k-points, light settings) to 28 s (576 k-points) on 4 vCPUs, summing to 1.7 min.", "r²SCAN relaxation (10 atoms, 288 k-points, 4 steps): 9 s on 16 vCPUs (AMD EPYC).", "r²SCAN single point with band energies (10 atoms, 324 k-points, bands at 162 k-points): 10 s on 16 vCPUs (AMD EPYC).", "Together these used 13 vCPU-minutes."]}}